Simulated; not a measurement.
{"formula": "Na4TcN3", "space_group": "Cc", "property": "relaxed structure and formation energy", "method": {"name": "r²SCAN", "program": "dft", "known_error": "On compounds other than oxides and halides in our tests, it missed measured formation enthalpies by 0.06 eV per atom and volumes by 1.6% on average. Its competing phases and elements may have used any of our builds. Put on one zero, their energies agreed within 0.13 meV per atom in nine of ten, but about one magnetic run in fifty ended in another state."}, "notes": ["A learned potential took the relaxation's first steps, and DFT finished it. No distortion of lower symmetry was looked for, except any that an order of spins or orbitals brings, so the crystal may be unstable against one.", "The hull is built from a list of measured and predicted phases of these elements, in the same method. Most of those were relaxed by a learned potential and then loosely by DFT, which in a few left the potential's cell as it was.", "In our tests the cohesive energies of 22 transition metals missed by 0.4 eV per atom on average, and a compound carries its elements' errors in proportion.", "The density takes Tc's mass number as 98.", "A label such as Na1 counts that element's sites, in the structure's order.", "The formation energy is relative to bcc Na, hcp Tc and N₂ molecules.", "Our list of phases has no other structure of this formula, so none was compared.", "Technetium has no stable isotope, so this crystal is radioactive.", "The gap in r²SCAN is typically 20 to 30% too narrow, by our tests."], "structure": {"cell": {"a": 10.833, "b": 5.971, "c": 8.816, "beta": 114.5}, "sites": [["Na", "4a", 0, 0.1394, 0], ["Na", "4a", 0.0797, 0.3053, 0.6815], ["Na", "4a", 0.1931, 0.1657, 0.4056], ["Na", "4a", 0.2778, 0.3238, 0.0725], ["Tc", "4a", 0.407, 0.1518, 0.7949], ["N", "4a", 0.055, 0.4918, 0.913], ["N", "4a", 0.2449, 0.019, 0.6888], ["N", "4a", 0.4402, 0.4202, 0.7333]], "relaxed_in": "r²SCAN", "before_relaxation": {"source": "a guess, made by putting other elements into another crystal's structure, and relaxing or resizing it with learned potentials", "space_group": "Cc", "cell": {"a": 10.881, "b": 6.013, "c": 8.797, "beta": 115.03}, "sites": [["Na", "4a", 0, 0.1355, 0], ["Na", "4a", 0.0747, 0.3078, 0.6834], ["Na", "4a", 0.1884, 0.1712, 0.4031], ["Na", "4a", 0.2745, 0.328, 0.0741], ["Tc", "4a", 0.402, 0.1516, 0.7971], ["N", "4a", 0.0502, 0.4916, 0.9153], ["N", "4a", 0.2414, 0.0177, 0.684], ["N", "4a", 0.4372, 0.4139, 0.7317]]}}, "values": {"formation_energy_eV_per_atom": -0.334, "energy_above_hull_meV_per_atom": 7, "cohesive_energy_eV_per_atom": 3.45, "band_gap_eV": 2.06, "gap_is_direct": false, "least_direct_gap_eV": 2.13, "density_g_per_cm3": 2.97, "volume_Å3_per_atom": 16.21, "magnetic_order": "none", "dimensions_of_bonding": 3, "is_polar": true, "nearest_neighbours_Å": {"Tc–N": 1.78, "Na–N": 2.32}, "neighbours": {"Na1 and Na3": "4 N at 2.40 to 2.65 Å [NaN₄, with angles of 72 to 135°]", "Na2": "4 N (3 at 2.44 to 2.57 and 1 at 2.89 Å) [NaN₄, with angles of 82 to 131°]", "Na4": "3 N (1 at 2.32, 1 at 2.38 and 1 at 2.45 Å) [NaN₃, with angles of 108, 113 and 121°]", "Tc": "3 N (2 at 1.78 and 1 at 1.80 Å) [TcN₃ trigonal plane]", "N1 and N2": "1 Tc at 1.78 to 1.80 Å and 5 Na at 2.38 to 2.65 Å", "N3": "1 Tc at 1.78 Å and 5 Na (4 at 2.32 to 2.57 and 1 at 2.89 Å)"}, "shortest_distances_of_other_pairs_Å": {"Na–Na": 3.01, "Na–Tc": 3.04}, "lowest_mixture_of_other_formulas": [{"formula": "Na3TcN3", "space_group": "P2_1/c", "share_of_atoms": 0.875, "formation_energy_eV_per_atom": -0.39, "structure_is_by_analogy": true}, {"formula": "Na", "share_of_atoms": 0.125}], "energy_above_that_mixture_meV_per_atom": 7}, "notes_on_the_results": {"notes": ["Through its 3 to 4 N, each Na shares edges with 1 to 5 Na and 0 to 1 Tc, and corners with 6 to 10 Na (Na–N–Na 72 to 169°) and 2 to 4 Tc. Through its 3 N, Tc shares an edge with 1 Na, and corners with 13 Na.", "The relaxed crystal is itself among the listed phases, one built by analogy with a form of Na₄ReN₃.", "No moments survive from a start with parallel spins.", "The band gap is indirect, from the zone-boundary point k = (0.5, 0.5, 0) to Γ. The least direct gap lies at a point near k = (0, 0.33, 0). Here k is in the reciprocal axes of the conventional cell."]}, "run_times": {"relaxation_and_ground_state": ["The learned potential PET-MAD, first guess at the structure, which DFT may not use (16 atoms): 14 s on 4 vCPUs (AMD EPYC).", "r²SCAN single point (16 atoms, 45 k-points, spin-polarised): 19 s on 4 vCPUs (AMD EPYC).", "r²SCAN single point (16 atoms, 189 k-points): 12 s on 16 vCPUs (Intel Xeon).", "r²SCAN relaxation (16 atoms, 45 k-points, 6 steps): 14 s on 16 vCPUs (Intel Xeon).", "r²SCAN single point with band energies (16 atoms, 45 k-points, bands at 80 k-points): 12 s on 16 vCPUs (Intel Xeon).", "r²SCAN single point with band energies, 2 runs (16 atoms, 45 k-points): 17 s (bands at 15 k-points) and 19 s (bands at 29 k-points) on 4 vCPUs (AMD EPYC).", "Together these used 15 vCPU-minutes."]}}